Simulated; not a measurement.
{"material": "amorphous Si₁O₀.₈N₀.₈ on GaP", "family": "amorphous insulators on silicon, germanium and other cubic channels", "design": {"channel": "GaP", "host": "Si", "guest": null, "share": 0.5, "nitrogen": 0.5}, "what": "one periodic stack of amorphous Si₁O₀.₈N₀.₈ and GaP(001), with two interfaces", "formula": "Ga48N50O49P40Si56", "method": "A stack is periodic, with two abrupt interfaces on GaP(001), and has no native oxide, interlayer, hydrogen or fixed charge. Both of the channel's faces end in Ga. The insulator has just enough extra anions to take the electrons of the faces' cut bonds. The insulator was melted and quenched between the faces by the learned potential PET-MAD, with every mass set to 25 u, under restraints that keep the channel whole, its back bonds free of anions, the anions apart and the film unpolarised. Then r²SCAN relaxed it for up to about eight steps at one k-point, with the channel's inner planes held, and lined up the two sides by the potentials at their atoms. The insulator's edges are medians over 5 cells of the glass alone, which PET-MAD quenched and r²SCAN relaxed. They are from PBE0 with 1/ε∞ of exact exchange, in one snapshot of PET-MAD's zero-point and 300 K vibrations. The channel's edges are HSE06's at r²SCAN's lattice, with the valence edge raised as spin–orbit coupling raises r²SCAN's. The code is our DFT code, but for the channel's lattice and spin–orbit shift and the glass's ε∞, which are VASP's.", "check_against_measurements": {"summary": "This method failed its check, against internal photoemission from one group on 12 channels and photoemission from seven groups on silicon. Between channels, a change in the insulator's conduction edge over the channel's valence edge was 0.68 eV off (root mean square), where 0.5 was allowed and predicting no change gives 0.70. A change of insulator was 0.69 eV off for electrons, against 0.64, and 0.87 for holes, against 0.92. Without silica, both were about twice as far off as predicting no change. Against internal photoemission, the conduction edges of insulators other than silica lay 0.5 eV too low on silicon, on average, and 0.5 eV too high on germanium. Barriers for holes were 0.7 eV too high on average, and Al₂O₃'s and HfO₂'s on silicon 0.9 to 2.3 eV too high. Nine of the alloy channels weren't compared, SiGe among them. The channel's gap, which the barrier for electrons subtracts, is unchecked, as are the density, the permittivity and the bonds.", "properties": {}}, "caveats": ["The potential feels no long-range field, and it sets where the ions near the interface end up, and so the interface's dipole. Melting eight pairs again in r²SCAN moved their mean barriers by up to 0.7 eV, and the standard errors leave that out.", "A stack has a gap if r²SCAN gives it over 0.3 eV at its one k-point. The others are averaged in, and the mean is unsound if they are the majority.", "By our own rule, a cell is partly crystallised if its cations' strongest Bragg peak is over half a perfect crystal's. Glassy ones have 0.15 to 0.4 of it, and some lie between.", "The hybrid's gaps of these glasses can miss those of real films by about 2 eV either way. Silica's is 9.9 eV against a measured 8.9 (Afanas'ev and Stesmans, 2000)."], "this_stack": {"electron_barrier_ev": null, "hole_barrier_ev": null, "r2scan_gap_at_one_k_point_ev": 0.135}, "mean_of_all_stacks": {"electron_barrier_ev": null, "hole_barrier_ev": null, "percent_with_a_gap": 30.0}, "partly_crystallised": false, "strongest_bragg_peak_of_the_cations": 0.187, "mean_atom_of_the_channel_faces": {"bonds_to_insulator_anions": 1.875, "bonds_to_insulator_cations": 0.188, "bonds_along_the_face": 0.0, "share_with_under_four_bonds": 0.25}, "largest_force_left_ev_angstrom": 0.122, "quench_ps": 13.8, "structure_from_learned_potential": {"lattice_angstrom": [[10.9, 0.0, 0.0], [0.0, 10.9, 0.0], [0.0, 0.0, 32.844]], "sites_fractional": [["Ga", 0.0039, 0.989, 0.3956], ["Ga", 0.2279, 0.2195, 0.4201], ["Ga", 0.0137, 0.5139, 0.4253], ["Ga", 0.2501, 0.7539, 0.411], ["Ga", 0.5364, 0.059, 0.4286], ["Ga", 0.7674, 0.2516, 0.4154], ["Ga", 0.5308, 0.5148, 0.4163], ["Ga", 0.8042, 0.7784, 0.4114], ["P", 0.1274, 0.3761, 0.3812], ["P", 0.3844, 0.1299, 0.3789], ["P", 0.1485, 0.8732, 0.3628], ["P", 0.3901, 0.6283, 0.3783], ["P", 0.6323, 0.3744, 0.3756], ["P", 0.8746, 0.1321, 0.3681], ["P", 0.6337, 0.8884, 0.3819], ["P", 0.8841, 0.616, 0.374], ["Ga", 0.0064, 0.2587, 0.3321], ["Ga", 0.2675, 0.0126, 0.3296], ["Ga", 0.0016, 0.7447, 0.3306], ["Ga", 0.2505, 0.4984, 0.3348], ["Ga", 0.5009, 0.2532, 0.3328], ["Ga", 0.7454, 0.0009, 0.3318], ["Ga", 0.5117, 0.7619, 0.3347], ["Ga", 0.7545, 0.5024, 0.332], ["P", 0.125, 0.125, 0.2904], ["P", 0.375, 0.375, 0.2904], ["P", 0.125, 0.625, 0.2904], ["P", 0.375, 0.875, 0.2904], ["P", 0.625, 0.125, 0.2904], ["P", 0.875, 0.375, 0.2904], ["P", 0.625, 0.625, 0.2904], ["P", 0.875, 0.875, 0.2904], ["Ga", 0.0, 0.0, 0.2489], ["Ga", 0.25, 0.25, 0.2489], ["Ga", 0.0, 0.5, 0.2489], ["Ga", 0.25, 0.75, 0.2489], ["Ga", 0.5, 0.0, 0.2489], ["Ga", 0.75, 0.25, 0.2489], ["Ga", 0.5, 0.5, 0.2489], ["Ga", 0.75, 0.75, 0.2489], ["P", 0.125, 0.375, 0.2074], ["P", 0.375, 0.125, 0.2074], ["P", 0.125, 0.875, 0.2074], ["P", 0.375, 0.625, 0.2074], ["P", 0.625, 0.375, 0.2074], ["P", 0.875, 0.125, 0.2074], ["P", 0.625, 0.875, 0.2074], ["P", 0.875, 0.625, 0.2074], ["Ga", 0.0, 0.25, 0.1659], ["Ga", 0.25, 0.0, 0.1659], ["Ga", 0.0, 0.75, 0.1659], ["Ga", 0.25, 0.5, 0.1659], ["Ga", 0.5, 0.25, 0.1659], ["Ga", 0.75, 0.0, 0.1659], ["Ga", 0.5, 0.75, 0.1659], ["Ga", 0.75, 0.5, 0.1659], ["P", 0.125, 0.125, 0.1245], ["P", 0.375, 0.375, 0.1245], ["P", 0.125, 0.625, 0.1245], ["P", 0.375, 0.875, 0.1245], ["P", 0.625, 0.125, 0.1245], ["P", 0.875, 0.375, 0.1245], ["P", 0.625, 0.625, 0.1245], ["P", 0.875, 0.875, 0.1245], ["Ga", 0.0029, 0.9983, 0.0843], ["Ga", 0.2522, 0.2548, 0.0832], ["Ga", 0.0056, 0.5004, 0.0811], ["Ga", 0.2585, 0.7368, 0.0813], ["Ga", 0.4982, 0.0008, 0.087], ["Ga", 0.747, 0.2558, 0.0828], ["Ga", 0.4983, 0.5019, 0.0795], ["Ga", 0.7485, 0.7481, 0.0834], ["P", 0.1467, 0.3846, 0.0357], ["P", 0.3799, 0.1244, 0.0457], ["P", 0.1262, 0.8634, 0.0435], ["P", 0.3892, 0.6339, 0.0321], ["P", 0.6105, 0.363, 0.0357], ["P", 0.8933, 0.1412, 0.0458], ["P", 0.6251, 0.8862, 0.0472], ["P", 0.8747, 0.6251, 0.0394], ["Ga", 0.0377, 0.2336, 0.0013], ["Ga", 0.2612, 0.9883, 0.0094], ["Ga", 0.9772, 0.7811, 0.0009], ["Ga", 0.2787, 0.493, 0.9867], ["Ga", 0.5139, 0.1831, 0.9935], ["Ga", 0.7491, 0.0269, 0.0129], ["Ga", 0.5264, 0.7998, 0.9909], ["Ga", 0.7729, 0.4651, 0.0066], ["N", 0.4652, 0.509, 0.552], ["N", 0.001, 0.4879, 0.4838], ["O", 0.4129, 0.1528, 0.9495], ["N", 0.8285, 0.1859, 0.9176], ["N", 0.6946, 0.9226, 0.5967], ["N", 0.7059, 0.1088, 0.5268], ["Si", 0.0582, 0.7867, 0.4564], ["O", 0.3488, 0.0247, 0.6194], ["O", 0.7956, 0.9949, 0.6652], ["Si", 0.3882, 0.0669, 0.5743], ["O", 0.5978, 0.1583, 0.89], ["Si", 0.1863, 0.4192, 0.7236], ["N", 0.3769, 0.0548, 0.763], ["O", 0.8272, 0.9285, 0.4911], ["N", 0.6482, 0.0996, 0.9736], ["O", 0.1154, 0.8253, 0.8791], ["O", 0.5141, 0.672, 0.7309], ["Si", 0.8587, 0.1088, 0.642], ["N", 0.8531, 0.3536, 0.5415], ["Si", 0.5274, 0.4568, 0.6005], ["O", 0.9367, 0.1471, 0.4838], ["O", 0.5714, 0.5609, 0.6341], ["N", 0.3859, 0.7121, 0.8743], ["Si", 0.6687, 0.9256, 0.6486], ["N", 0.9547, 0.7708, 0.9432], ["N", 0.7788, 0.9665, 0.9127], ["Si", 0.6069, 0.1873, 0.4952], ["N", 0.3019, 0.4414, 0.6923], ["N", 0.1974, 0.2908, 0.631], ["O", 0.4778, 0.9314, 0.9036], ["Si", 0.5138, 0.4535, 0.5049], ["Si", 0.6912, 0.6391, 0.6509], ["Si", 0.8132, 0.8522, 0.9464], ["Si", 0.7969, 0.3336, 0.5885], ["O", 0.7577, 0.7518, 0.5383], ["N", 0.0137, 0.6199, 0.5667], ["N", 0.6716, 0.7335, 0.7925], ["O", 0.3328, 0.718, 0.7988], ["O", 0.7814, 0.5524, 0.6825], ["Si", 0.6802, 0.0709, 0.5768], ["Si", 0.0958, 0.302, 0.8354], ["Si", 0.2028, 0.7911, 0.7948], ["N", 0.2697, 0.5103, 0.8414], ["O", 0.9817, 0.9661, 0.7856], ["Si", 0.7369, 0.4683, 0.8815], ["N", 0.8808, 0.4177, 0.8978], ["O", 0.8575, 0.9109, 0.9912], ["N", 0.5004, 0.5536, 0.8103], ["Si", 0.5867, 0.4194, 0.8086], ["O", 0.3689, 0.4302, 0.4904], ["O", 0.208, 0.5947, 0.5121], ["N", 0.2502, 0.0345, 0.91], ["O", 0.8709, 0.3636, 0.9779], ["O", 0.4145, 0.1295, 0.8453], ["O", 0.6604, 0.4815, 0.7684], ["Si", 0.8575, 0.9591, 0.8123], ["Si", 0.4132, 0.0355, 0.6652], ["N", 0.4966, 0.9057, 0.8211], ["O", 0.7636, 0.7123, 0.4605], ["Si", 0.216, 0.9071, 0.52], ["O", 0.5986, 0.3317, 0.5059], ["O", 0.6651, 0.536, 0.9209], ["N", 0.3629, 0.175, 0.6871], ["O", 0.1608, 0.5136, 0.761], ["Si", 0.2922, 0.165, 0.7357], ["N", 0.899, 0.4205, 0.6218], ["N", 0.19, 0.8107, 0.5564], ["N", 0.6972, 0.1352, 0.4522], ["Si", 0.2882, 0.3165, 0.5897], ["Si", 0.3787, 0.6188, 0.8316], ["O", 0.6563, 0.3869, 0.59], ["Si", 0.5145, 0.806, 0.7067], ["O", 0.0981, 0.9967, 0.5074], ["N", 0.6279, 0.7832, 0.6684], ["O", 0.227, 0.424, 0.5621], ["O", 0.3847, 0.9204, 0.9738], ["N", 0.3397, 0.9974, 0.528], ["N", 0.0322, 0.4449, 0.8285], ["O", 0.2118, 0.719, 0.9396], ["O", 0.0973, 0.0946, 0.4273], ["Si", 0.277, 0.939, 0.7326], ["N", 0.8128, 0.5855, 0.8533], ["Si", 0.7976, 0.8073, 0.5831], ["Si", 0.1448, 0.5407, 0.809], ["Si", 0.9224, 0.4933, 0.6726], ["O", 0.5146, 0.2883, 0.8054], ["O", 0.8518, 0.8282, 0.8371], ["Si", 0.3102, 0.5008, 0.5309], ["N", 0.6496, 0.3764, 0.8539], ["N", 0.9539, 0.8603, 0.4277], ["N", 0.2171, 0.9559, 0.8223], ["Si", 0.952, 0.5198, 0.8669], ["Si", 0.3321, 0.3231, 0.6632], ["O", 0.1428, 0.0821, 0.9816], ["N", 0.0556, 0.2562, 0.9441], ["N", 0.0393, 0.4019, 0.6938], ["Si", 0.0566, 0.2993, 0.6526], ["N", 0.6834, 0.7674, 0.9588], ["Si", 0.6203, 0.6787, 0.9228], ["N", 0.7901, 0.6718, 0.6115], ["N", 0.3823, 0.9024, 0.6934], ["O", 0.1135, 0.6626, 0.4312], ["O", 0.5735, 0.8989, 0.7396], ["Si", 0.0568, 0.5955, 0.5174], ["O", 0.0516, 0.6014, 0.8916], ["O", 0.1066, 0.6858, 0.8124], ["Si", 0.6155, 0.8809, 0.7856], ["N", 0.4685, 0.1418, 0.4773], ["O", 0.8371, 0.3612, 0.4508], ["Si", 0.8864, 0.0644, 0.891], ["Si", 0.9106, 0.3083, 0.9327], ["Si", 0.8887, 0.3889, 0.4961], ["O", 0.5621, 0.0259, 0.6585], ["N", 0.9908, 0.7373, 0.5002], ["Si", 0.6932, 0.107, 0.9243], ["Si", 0.8314, 0.7797, 0.4974], ["Si", 0.1588, 0.9657, 0.8737], ["O", 0.5338, 0.0952, 0.577], ["N", 0.2133, 0.2014, 0.4785], ["Si", 0.5864, 0.6158, 0.7712], ["N", 0.7743, 0.1739, 0.6041], ["O", 0.1826, 0.311, 0.8758], ["Si", 0.0462, 0.7823, 0.5661], ["Si", 0.0769, 0.7305, 0.9144], ["O", 0.2317, 0.2943, 0.7494], ["O", 0.9949, 0.6078, 0.6506], ["N", 0.0862, 0.1824, 0.8089], ["N", 0.0383, 0.0491, 0.895], ["N", 0.1686, 0.0627, 0.735], ["Si", 0.1061, 0.0506, 0.7838], ["N", 0.3308, 0.205, 0.556], ["N", 0.9813, 0.1714, 0.657], ["Si", 0.3343, 0.1478, 0.5065], ["N", 0.9373, 0.8694, 0.5834], ["N", 0.3028, 0.5006, 0.9282], ["O", 0.474, 0.684, 0.9443], ["Si", 0.1267, 0.1183, 0.9321], ["N", 0.4158, 0.3586, 0.6188], ["Si", 0.9251, 0.5825, 0.6071], ["Si", 0.5188, 0.2463, 0.8562], ["Si", 0.8057, 0.0716, 0.4894], ["Si", 0.4981, 0.8305, 0.8674], ["Si", 0.3382, 0.6553, 0.9203], ["Si", 0.386, 0.0233, 0.8129], ["Si", 0.0835, 0.1114, 0.4773], ["Si", 0.7469, 0.7201, 0.8391], ["O", 0.7301, 0.9744, 0.7885], ["O", 0.4224, 0.3392, 0.8808], ["O", 0.8575, 0.0739, 0.8431], ["N", 0.1918, 0.8245, 0.7472], ["O", 0.2032, 0.8406, 0.466], ["N", 0.6304, 0.746, 0.8753], ["Si", 0.2949, 0.4113, 0.8828], ["O", 0.5676, 0.5391, 0.4684], ["Si", 0.3893, 0.0159, 0.9321]]}, "structure_after_r2scan": {"lattice_angstrom": [[10.9, 0.0, 0.0], [0.0, 10.9, 0.0], [0.0, 0.0, 32.844]], "sites_fractional": [["Ga", 0.9968, 0.9847, 0.3938], ["Ga", 0.2189, 0.2167, 0.4201], ["Ga", 0.0047, 0.5085, 0.4261], ["Ga", 0.2423, 0.7497, 0.4123], ["Ga", 0.5237, 0.0548, 0.4276], ["Ga", 0.7563, 0.2469, 0.4153], ["Ga", 0.525, 0.5128, 0.4167], ["Ga", 0.792, 0.7764, 0.4099], ["P", 0.1223, 0.3748, 0.3812], ["P", 0.3767, 0.1293, 0.3782], ["P", 0.1453, 0.8704, 0.3623], ["P", 0.3858, 0.6283, 0.3784], ["P", 0.6263, 0.373, 0.3751], ["P", 0.8691, 0.1316, 0.3678], ["P", 0.6266, 0.8892, 0.3804], ["P", 0.8782, 0.613, 0.374], ["Ga", 0.0044, 0.2573, 0.3323], ["Ga", 0.2649, 0.0101, 0.3297], ["Ga", 0.9983, 0.7413, 0.3312], ["Ga", 0.2485, 0.4973, 0.3353], ["Ga", 0.4971, 0.2511, 0.3329], ["Ga", 0.7428, 0.9994, 0.3314], ["Ga", 0.5085, 0.7602, 0.3346], ["Ga", 0.7511, 0.4994, 0.3319], ["P", 0.125, 0.125, 0.2904], ["P", 0.375, 0.375, 0.2904], ["P", 0.125, 0.625, 0.2904], ["P", 0.375, 0.875, 0.2904], ["P", 0.625, 0.125, 0.2904], ["P", 0.875, 0.375, 0.2904], ["P", 0.625, 0.625, 0.2904], ["P", 0.875, 0.875, 0.2904], ["Ga", 0.0, 0.0, 0.2489], ["Ga", 0.25, 0.25, 0.2489], ["Ga", 0.0, 0.5, 0.2489], ["Ga", 0.25, 0.75, 0.2489], ["Ga", 0.5, 0.0, 0.2489], ["Ga", 0.75, 0.25, 0.2489], ["Ga", 0.5, 0.5, 0.2489], ["Ga", 0.75, 0.75, 0.2489], ["P", 0.125, 0.375, 0.2074], ["P", 0.375, 0.125, 0.2074], ["P", 0.125, 0.875, 0.2074], ["P", 0.375, 0.625, 0.2074], ["P", 0.625, 0.375, 0.2074], ["P", 0.875, 0.125, 0.2074], ["P", 0.625, 0.875, 0.2074], ["P", 0.875, 0.625, 0.2074], ["Ga", 0.0, 0.25, 0.1659], ["Ga", 0.25, 0.0, 0.1659], ["Ga", 0.0, 0.75, 0.1659], ["Ga", 0.25, 0.5, 0.1659], ["Ga", 0.5, 0.25, 0.1659], ["Ga", 0.75, 0.0, 0.1659], ["Ga", 0.5, 0.75, 0.1659], ["Ga", 0.75, 0.5, 0.1659], ["P", 0.125, 0.125, 0.1245], ["P", 0.375, 0.375, 0.1245], ["P", 0.125, 0.625, 0.1245], ["P", 0.375, 0.875, 0.1245], ["P", 0.625, 0.125, 0.1245], ["P", 0.875, 0.375, 0.1245], ["P", 0.625, 0.625, 0.1245], ["P", 0.875, 0.875, 0.1245], ["Ga", 0.0002, 0.9993, 0.0837], ["Ga", 0.2494, 0.2562, 0.0828], ["Ga", 0.003, 0.5008, 0.0806], ["Ga", 0.2553, 0.7383, 0.0806], ["Ga", 0.4959, 0.0019, 0.0865], ["Ga", 0.7455, 0.2561, 0.0821], ["Ga", 0.4966, 0.5017, 0.0786], ["Ga", 0.7461, 0.7491, 0.0827], ["P", 0.1389, 0.381, 0.0353], ["P", 0.3711, 0.121, 0.0457], ["P", 0.1175, 0.8609, 0.043], ["P", 0.3823, 0.6313, 0.0317], ["P", 0.6047, 0.36, 0.0357], ["P", 0.8857, 0.1377, 0.0445], ["P", 0.6165, 0.8822, 0.0463], ["P", 0.8692, 0.622, 0.039], ["Ga", 0.0275, 0.2323, 0.9998], ["Ga", 0.2506, 0.9863, 0.0083], ["Ga", 0.9668, 0.779, 0.9999], ["Ga", 0.2677, 0.4883, 0.9848], ["Ga", 0.4993, 0.1782, 0.9921], ["Ga", 0.7383, 0.024, 0.0115], ["Ga", 0.5127, 0.7919, 0.9899], ["Ga", 0.7631, 0.4646, 0.0046], ["N", 0.4456, 0.4998, 0.5507], ["N", 0.9905, 0.4802, 0.4842], ["O", 0.3941, 0.144, 0.9498], ["N", 0.8121, 0.179, 0.9168], ["N", 0.6736, 0.9138, 0.5946], ["N", 0.6902, 0.099, 0.5249], ["Si", 0.0435, 0.7795, 0.4543], ["O", 0.3294, 0.0151, 0.6172], ["O", 0.7732, 0.9865, 0.6634], ["Si", 0.3699, 0.0584, 0.5726], ["O", 0.5781, 0.1515, 0.89], ["Si", 0.1637, 0.4092, 0.7217], ["N", 0.3559, 0.0479, 0.7612], ["O", 0.8162, 0.9228, 0.4883], ["N", 0.6337, 0.095, 0.9731], ["O", 0.0995, 0.8179, 0.8784], ["O", 0.4945, 0.6632, 0.7294], ["Si", 0.8378, 0.1003, 0.6405], ["N", 0.8321, 0.3465, 0.5398], ["Si", 0.5062, 0.4471, 0.5995], ["O", 0.9212, 0.1413, 0.4809], ["O", 0.5494, 0.5514, 0.6328], ["N", 0.3678, 0.7044, 0.8729], ["Si", 0.6465, 0.9174, 0.6466], ["N", 0.9406, 0.7652, 0.9429], ["N", 0.7621, 0.96, 0.9134], ["Si", 0.5901, 0.1789, 0.4943], ["N", 0.2784, 0.4325, 0.6904], ["N", 0.1741, 0.2848, 0.6284], ["O", 0.4603, 0.9224, 0.9028], ["Si", 0.4967, 0.4467, 0.504], ["Si", 0.6689, 0.6304, 0.649], ["Si", 0.7974, 0.8438, 0.9459], ["Si", 0.7764, 0.3251, 0.587], ["O", 0.744, 0.7478, 0.5362], ["N", 0.9971, 0.6164, 0.5665], ["N", 0.6512, 0.7248, 0.7911], ["O", 0.3127, 0.7098, 0.7975], ["O", 0.7587, 0.543, 0.6806], ["Si", 0.6613, 0.0623, 0.575], ["Si", 0.0745, 0.2945, 0.8336], ["Si", 0.1828, 0.782, 0.7926], ["N", 0.2487, 0.5031, 0.8402], ["O", 0.9613, 0.9573, 0.7849], ["Si", 0.7185, 0.4608, 0.8802], ["N", 0.8628, 0.4109, 0.8966], ["O", 0.842, 0.9025, 0.991], ["N", 0.4803, 0.5454, 0.8091], ["Si", 0.5671, 0.4114, 0.8076], ["O", 0.3528, 0.4282, 0.4874], ["O", 0.1934, 0.5932, 0.5116], ["N", 0.2327, 0.0255, 0.9094], ["O", 0.8583, 0.3584, 0.9771], ["O", 0.3963, 0.1189, 0.844], ["O", 0.6402, 0.4732, 0.7674], ["Si", 0.8362, 0.9508, 0.811], ["Si", 0.3911, 0.0271, 0.6634], ["N", 0.4771, 0.8971, 0.8197], ["O", 0.7419, 0.7118, 0.458], ["Si", 0.1975, 0.901, 0.5188], ["O", 0.5781, 0.3225, 0.5049], ["O", 0.6491, 0.5282, 0.9205], ["N", 0.3393, 0.1661, 0.685], ["O", 0.1391, 0.5039, 0.7594], ["Si", 0.2698, 0.1555, 0.7336], ["N", 0.88, 0.4114, 0.62], ["N", 0.1703, 0.8064, 0.5557], ["N", 0.6818, 0.1294, 0.4507], ["Si", 0.2669, 0.3084, 0.5875], ["Si", 0.3581, 0.6109, 0.8302], ["O", 0.6361, 0.3783, 0.589], ["Si", 0.4919, 0.7975, 0.7048], ["O", 0.0816, 0.9915, 0.5054], ["N", 0.6058, 0.7748, 0.6665], ["O", 0.2076, 0.414, 0.5585], ["O", 0.3722, 0.9148, 0.9735], ["N", 0.3223, 0.9893, 0.5263], ["N", 0.0121, 0.4379, 0.8271], ["O", 0.1954, 0.71, 0.9389], ["O", 0.0871, 0.0913, 0.4257], ["Si", 0.2526, 0.9282, 0.7303], ["N", 0.7934, 0.5783, 0.8523], ["Si", 0.779, 0.7993, 0.582], ["Si", 0.124, 0.5331, 0.807], ["Si", 0.9, 0.4852, 0.6711], ["O", 0.496, 0.2799, 0.8044], ["O", 0.8304, 0.8205, 0.8361], ["Si", 0.2928, 0.4938, 0.5289], ["N", 0.6283, 0.3692, 0.8534], ["N", 0.9433, 0.8553, 0.4247], ["N", 0.1978, 0.9473, 0.8207], ["Si", 0.933, 0.5132, 0.8655], ["Si", 0.3078, 0.3151, 0.6611], ["O", 0.1303, 0.0785, 0.9811], ["N", 0.0403, 0.2492, 0.9428], ["N", 0.0159, 0.3939, 0.6919], ["Si", 0.0324, 0.2933, 0.6499], ["N", 0.6682, 0.757, 0.9587], ["Si", 0.6033, 0.6708, 0.9217], ["N", 0.7675, 0.662, 0.6093], ["N", 0.3602, 0.8935, 0.6914], ["O", 0.1042, 0.6571, 0.4292], ["O", 0.5513, 0.8894, 0.738], ["Si", 0.0418, 0.594, 0.5169], ["O", 0.0319, 0.5942, 0.891], ["O", 0.0861, 0.6781, 0.8109], ["Si", 0.5945, 0.8723, 0.7839], ["N", 0.4521, 0.1331, 0.4756], ["O", 0.8242, 0.3594, 0.4497], ["Si", 0.8687, 0.0565, 0.8901], ["Si", 0.8947, 0.3016, 0.9313], ["Si", 0.8744, 0.3848, 0.4955], ["O", 0.5401, 0.0176, 0.6564], ["N", 0.9709, 0.726, 0.4957], ["Si", 0.6764, 0.1009, 0.9233], ["Si", 0.8159, 0.7737, 0.4951], ["Si", 0.1412, 0.9585, 0.872], ["O", 0.5154, 0.0884, 0.574], ["N", 0.1981, 0.1973, 0.4777], ["Si", 0.5658, 0.6073, 0.7698], ["N", 0.7544, 0.1657, 0.6023], ["O", 0.1613, 0.3033, 0.8742], ["Si", 0.0326, 0.7768, 0.571], ["Si", 0.0609, 0.723, 0.9132], ["O", 0.2082, 0.2842, 0.7476], ["O", 0.9707, 0.601, 0.6492], ["N", 0.0642, 0.1731, 0.808], ["N", 0.0208, 0.0407, 0.8945], ["N", 0.1464, 0.0529, 0.7335], ["Si", 0.0845, 0.0432, 0.7821], ["N", 0.312, 0.1961, 0.5546], ["N", 0.9604, 0.1637, 0.6552], ["Si", 0.3177, 0.1401, 0.5054], ["N", 0.919, 0.862, 0.5849], ["N", 0.2869, 0.4927, 0.9267], ["O", 0.4569, 0.6761, 0.9433], ["Si", 0.1102, 0.1099, 0.9311], ["N", 0.3933, 0.3506, 0.617], ["Si", 0.9031, 0.5735, 0.6053], ["Si", 0.498, 0.2372, 0.8549], ["Si", 0.7905, 0.065, 0.4873], ["Si", 0.4794, 0.8226, 0.8659], ["Si", 0.3217, 0.6475, 0.9186], ["Si", 0.3658, 0.0149, 0.8107], ["Si", 0.0686, 0.1069, 0.4756], ["Si", 0.7262, 0.712, 0.8375], ["O", 0.7093, 0.9661, 0.7869], ["O", 0.4004, 0.3284, 0.8797], ["O", 0.8358, 0.0636, 0.8426], ["N", 0.1709, 0.8121, 0.745], ["O", 0.188, 0.8339, 0.4654], ["N", 0.6118, 0.7387, 0.8746], ["Si", 0.2743, 0.4029, 0.8808], ["O", 0.5581, 0.5326, 0.469], ["Si", 0.3728, 0.0081, 0.9309]]}, "definitions": "The barrier for holes is the channel's valence edge less the insulator's, and that for electrons is the insulator's conduction edge less the channel's. By our own rule, the glass's valence edge passes over one filled level for every 20 anions, which in oxides usually puts it 0.2 to 0.7 eV under the highest, and with nitrogen can put it further. Its conduction edge passes over up to as many empty levels that are spread over fewer than ten atoms.", "notes_on_the_results": {"why_null": "Most of this design's stacks have no gap, so charge can cross their interfaces and pin the line-up. The mean barriers are left null, as are those of each stack with no gap."}, "run_times": ["r²SCAN and HSE06 on the channel's crystal in our DFT code (8 atoms): 15 s on 16 vCPUs (AMD EPYC).", "melt, quench and vibrations of the glass with PET-MAD, 6 runs (125 atoms): 1,807 to 3,124 s each on 4 vCPUs (AMD EPYC).", "r²SCAN relaxation of the glass in our DFT code, 5 runs (125 atoms): 89 to 434 s each on 16 vCPUs (AMD EPYC).", "levels of the glass in our DFT code, once with HSE06 and twice with dielectric-dependent PBE0, 5 runs (125 atoms): 281 to 481 s each on 16 vCPUs (AMD EPYC, Intel Xeon).", "r²SCAN relaxation of the glass in our DFT code, with no result: 279 s on 16 vCPUs (AMD EPYC).", "melt and quench of the insulator on the channel with PET-MAD, 10 runs (243 atoms): 512 to 3,422 s each on 16 vCPUs (AMD EPYC, Intel Xeon).", "r²SCAN relaxation of the stack in our DFT code, 10 runs (243 atoms): 163 to 437 s each on 16 vCPUs (AMD EPYC, Intel Xeon)."]}